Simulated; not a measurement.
{"formula": "Ga4Sn", "space_group": "I4/mmm", "property": "optical response and colour of a metal", "method": {"name": "r²SCAN", "program": "dft", "known_error": "In our tests on 21 metals, its reflectance near 633 nm missed the measured one by 4 percentage points in the median, but by 19 to 28 in copper, TiN and AuAl₂, and in an earlier test by 38 in VN."}, "notes": ["The spectrum is that of independent particles, without local fields or spin–orbit coupling. The free electrons' damping isn't calculated, but taken as 0.1 eV. The transitions between bands are smeared by 0.1 eV, and their lifetimes, which would smooth peaks and dips, are left out.", "A reflectance is a flat surface's at normal incidence, and the colour is that of its mirror reflection in daylight. They and ε are means over polarisations. The film is free-standing and has that mean ε, and the sunlight is AM1.5G. The sphere is far smaller than the wavelength, and a value for a range is a mean over photon energy.", "The lowest plasmon is taken as the first energy at which ε₁ rises through zero with an ε₂ under 2, or under 5 if that zero is sharp. The strongest peak of energy loss can lie far higher. Over 8 eV ε₁ often grazes zero, so the plasmon can be many eV wide, and another zero could have counted. Its energy hasn't been tested against measurement.", "The remaining notes are on the crystal's structure and ground state.", "r²SCAN puts grey tin, the reference for Sn, about 0.1 eV per atom too far below white tin, the metal (against the real difference in Mehl et al., arXiv:2010.07168). So a metal's formation energy can be about 0.1 eV too high for each Sn atom, as our fit to measured intermetallics also finds, with a wide scatter. That changes its energy above the hull only where elemental Sn is a competing phase."], "values": {"unscreened_plasma_energy_of_free_electrons_eV": 7.86, "least_unscreened_plasma_energy_over_polarisations_eV": 6.47, "polarisation_of_plasmon_and_onset": "across c", "lowest_plasmon_eV": 13.66, "interband_onset_eV": null, "reflectance_percent": {"450 nm": 84, "550 nm": 84, "633 nm": 84, "650 nm": 84}, "permittivity_at_633_nm": {"ε1": -43, "ε2": 35}, "interband_ε2": {"0.5 eV": 123, "0.75 eV": 132, "1 eV": 82, "1.25 eV": 75, "1.5 eV": 68, "2 eV": 32, "3 eV": 11, "5 eV": 2.2}, "plasmonic_quality_−ε1/ε2_at_633_nm": 1.2, "colour_CIELAB": {"L*": 94, "a*": 0, "b*": 0, "C*": 0}, "sunlight_absorbed_by_an_opaque_piece_percent": 16, "daylight_through_a_10_nm_film_percent": 9, "width_of_hyperbolic_range_eV": 0.0, "absorption_of_a_small_sphere_in_water_um2_per_um3": {"400 to 700 nm": 4.6, "700 to 1350 nm": 1.3}, "mean_interband_ε2_from_800_to_2500_nm": 96}, "structure": {"cell": {"a": 4.289, "c": 11.085}, "sites": [["Ga", "4d", 0, 0.5, 0.25], ["Ga", "4e", 0, 0, 0.3893], ["Sn", "2a", 0, 0, 0]], "relaxed_in": "r²SCAN", "starting_structure": "a calculated one from the Alexandria database"}, "ground_state": {"method": "r²SCAN", "program": "dft", "energy_above_hull_meV_per_atom": 133, "magnetic_order": "none"}, "notes_on_the_results": {"notes": ["The free electrons' plasma energy is 7.86 eV (8.5 across c and 6.5 along c). The plasmon is given for light polarised across c, where the crystal conducts best. With the transitions between bands, the lowest plasmon lies at 13.66 eV, where that polarisation's ε₁ rises through zero and ε₂, with the free electrons' part, is 0.10.", "Up to 8 eV, the mean ε₂ of the transitions between bands has a local peak of 129 at 0.7 eV. For light polarised across c, the ε₂ of the transitions between bands is already over 1 at 0.3 eV, the lowest energy that is looked at, so no onset is given. A clear window, in which it stays under 1 just above the plasmon, is looked for only where the plasmon lies under 5 eV.", "At 633 nm, depending on the polarisation, it reflects 85% across c and 82% along c, a contrast of 4 points by the unrounded values.", "The absorption of a small sphere of it in water has no strong, clear peak between 0.5 and 5 eV, but rises to 45 μm² per μm³ by 5 eV. The sphere's plasmon needs ε₁ near −3.5 and a small ε₂.", "From 1.11 eV to 1.36 eV, ε₁ is negative for one polarisation and positive for another. But to count as hyperbolic it has to be larger in size than ε₂ in both, and no such range is 0.05 eV wide. Within that stretch it comes nearest at 1.24 eV, where ε is −59 + 77i across c and 18 + 78i along c."]}, "run_times": {"this_property": ["r²SCAN single point with independent-particle optics (5 atoms, 576 k-points, 65 bands, k·p interpolation between the k-points): 58 s on 4 vCPUs (Intel Xeon)."]}}